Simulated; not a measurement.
{"formula": "CsRb2CeI8", "space_group": "P2/m", "property": "plasma frequency and Fermi velocity", "method": {"name": "r²SCAN+rVV10", "program": "The DFT code and BoltzTraP2 26.3.1", "known_error": "In our tests on 28 metals, its plasma frequencies missed the measured ones by 13% in the median and were mostly too high, most of all in the magnets Fe and FeSn, at 1.7 and 2.6 times the measured."}, "notes": ["BoltzTraP2 interpolated the bands from 12558 irreducible k-points. The sums over the Fermi surface are at 300 K, without spin–orbit coupling. The plasma frequency is Drude's, unscreened. All electrons are taken to have one mean free path λ, which isn't calculated. Correlations that make electrons heavier are left out.", "These are the figures of the magnetic order that is given, and can change much with that order.", "Where Ce's 4f states lie at the Fermi level, their correlation can make the real velocity and plasma frequency far lower.", "The remaining notes are on the crystal's structure and ground state.", "r²SCAN leaves the 4f electron of trivalent Ce at the Fermi level, which can make an insulator a metal. A partly filled 4f shell has several states in r²SCAN, and a calculation can end in one that is up to 0.1 eV per atom above the lowest.", "Without a U, r²SCAN+rVV10 can turn an insulating oxide or halide with moments into a metal.", "r²SCAN+rVV10 can give a metal moments that are too large, or that the real one lacks, and can choose the wrong order."], "caution": "Some of these results are doubtful; see the notes after them.", "structure": {"cell": {"a": 6.585, "b": 8.112, "c": 10.404, "beta": 108.56}, "sites": [["Cs", "1a", 0, 0, 0], ["Rb", "2n", 0.3356, 0.5, 0.6791], ["Ce", "1c", 0, 0, 0.5], ["I", "2m", 0.3759, 0, 0.7625], ["I", "2n", 0.2465, 0.5, 0.0007], ["I", "4o", 0.1855, 0.2588, 0.3624]], "relaxed_in": "r²SCAN+rVV10", "starting_structure": "a calculated one from the Alexandria database"}, "values": {"plasma_frequency_eV": 1.98, "rms_fermi_velocity_1e5_m_per_s": 3.26, "resistivity_times_mean_free_path_1e-16_ohm_m2": 129, "lowest_plasma_frequency_eV": null, "highest_plasma_frequency_eV": 3.41, "resistivity_times_mean_free_path_along_best_axis_1e-16_ohm_m2": 45.8, "resistivity_times_mean_free_path_along_worst_axis_1e-16_ohm_m2": null, "spin_polarisation_of_current_percent": -8}, "ground_state": {"method": "r²SCAN+rVV10", "program": "dft", "energy_above_hull_meV_per_atom": 34, "magnetic_order": "ferromagnetic", "kind_of_order_is_decided_in_this_method": false}, "notes_on_the_results": {"notes": ["The plasma frequency is 3.41 eV along a, 0.24 normal to the ab plane and 0.16 along b, with a root mean square of 1.98.", "The resistivity times λ is 45.8 × 10⁻¹⁶ Ω m² along a, 1300 normal to the ab plane and 1600 along b, with a harmonic mean of 129. A product of over 999 isn't given as a value, since it is only rough, and the k-mesh's noise can make it far too low.", "The mean plasma frequency is 1.34 eV for the majority spin and 1.45 eV for the minority spin, which add in squares. In these sums the two spins have 0.60 and 0.02 states per eV and atom, with root-mean-square velocities of 2.25 and 13.4 × 10⁵ m/s. With one relaxation time, the current's spin polarisation is 8%, in favour of the minority spin.", "The figures for some directions aren't settled, since a plasma frequency differs by 0.22 eV between the two densest k-meshes that were used.", "Its free electrons move almost only along one direction. Such a metal often opens a gap by a Peierls distortion, which needs a larger cell or less symmetry than the relaxation allows.", "The remaining notes are on the crystal's structure and ground state.", "The magnetic order is undecided, since the lowest states are too close to rank with confidence."]}, "run_times": {"this_property": ["r²SCAN+rVV10 single point with band energies, 44 runs (12 atoms, 162 k-points, spin-polarised): from 72 s (bands at 126 k-points) to 6.2 min (bands at 661 k-points) on 16 vCPUs, summing to 1.8 h.", "BoltzTraP2, band interpolation and Boltzmann transport, 5 runs (12 atoms): from 4 s (9 bands, 52 irreducible k-points) to 24 s (10 bands, 2,219 irreducible k-points) on 4 vCPUs (Intel Xeon), summing to 46 s.", "BoltzTraP2, band interpolation and Boltzmann transport, 2 runs (12 atoms, 10 bands): 95 s (6,096 irreducible k-points) and 6.6 min (12,558 irreducible k-points) on 32 vCPUs (AMD EPYC).", "Together these used 33 vCPU-hours."]}}